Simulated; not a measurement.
{"formula": "Co2Ga5", "space_group": "P6_3/mmc", "property": "relaxed structure and formation energy", "method": {"name": "r²SCAN", "program": "dft", "known_error": "On alloys and other crystals with few anions or none in our tests, it missed measured formation enthalpies by 0.05 eV per atom and volumes by 1.5% on average. Its competing phases and elements may have used any of our builds. Put on one zero, their energies agreed within 0.13 meV per atom in nine of ten, but about one magnetic run in fifty ended in another state."}, "notes": ["A learned potential took the relaxation's first steps, and DFT finished it. No distortion of lower symmetry was looked for, except any that an order of spins or orbitals brings, so the crystal may be unstable against one.", "The hull is built from a list of measured and predicted phases of these elements, in the same method. Most of those were relaxed by a learned potential and then loosely by DFT, which in a few left the potential's cell as it was.", "In our tests the cohesive energies of 22 transition metals missed by 0.4 eV per atom on average, and a compound carries its elements' errors in proportion.", "The states at the Fermi level are averaged over about 0.1 eV.", "A label such as Co1 counts that element's sites, in the structure's order.", "The formation energy is relative to ferromagnetic fcc Co (lower in r²SCAN than its usual form) and α-Ga.", "r²SCAN puts the magnetic metals Cr, Fe and Co too low in energy beside many of their compounds, so one that has been made can seem unstable, most of all where that element is among its competing phases. In our tests, the formation energies of CoSb, Co₂P, Zr₂Co, HfCo₂, FeGe, FeSi and Cr₃Si lay about 0.1 to 0.2 eV per atom above measured ones, but those of Pt's alloys with Cr or Fe (CrPt₃, FePt, FePt₃ and Fe₃Pt) lay about as far below."], "structure": {"cell": {"a": 7.651, "c": 7.586}, "sites": [["Co", "2c", "1/3", "2/3", 0.25], ["Co", "6h", 0.8698, 0.7396, 0.25], ["Ga", "2a", 0, 0, 0], ["Ga", "6h", 0.5316, 0.0632, 0.25], ["Ga", "12k", 0.1948, 0.3896, 0.0576]], "relaxed_in": "r²SCAN", "before_relaxation": {"source": "a guess, made by putting other elements into another crystal's structure, and relaxing or resizing it with learned potentials", "space_group": "P6_3/mmc", "cell": {"a": 7.673, "c": 7.575}, "sites": [["Co", "2c", "1/3", "2/3", 0.25], ["Co", "6h", 0.8703, 0.7406, 0.25], ["Ga", "2a", 0, 0, 0], ["Ga", "6h", 0.5281, 0.0562, 0.25], ["Ga", "12k", 0.1947, 0.3894, 0.056]]}}, "values": {"formation_energy_eV_per_atom": -0.13, "energy_above_hull_meV_per_atom": 65, "cohesive_energy_eV_per_atom": 3.51, "band_gap_eV": 0.0, "states_at_fermi_level_per_eV_per_atom": 0.12, "unenhanced_sommerfeld_coefficient_mJ_per_K2_per_mol_of_atoms": 0.28, "density_g_per_cm3": 8.06, "volume_Å3_per_atom": 13.73, "magnetic_order": "none", "dimensions_of_bonding": 3, "is_polar": false, "nearest_neighbours_Å": {"Co–Ga": 2.35}, "neighbours": {"Co1": "9 Ga (6 at 2.35 and 3 at 2.63 Å)", "Co2": "10 Ga at 2.37 to 2.70 Å and 2 Co at 2.99 Å [icosahedron]", "Ga1": "6 Co at 2.56 Å and 6 Ga at 2.62 Å [icosahedron]", "Ga2": "3 Co (2 at 2.37 and 1 at 2.63 Å) and 8 Ga (4 at 2.75 and 4 at 2.96 Å)", "Ga3": "4 Co (1 at 2.35, 1 at 2.49 and 2 at 2.70 Å) and 8 Ga at 2.62 to 2.96 Å"}, "lowest_mixture_of_other_formulas": [{"formula": "CoGa3", "space_group": "P4_2/mnm", "share_of_atoms": 0.571, "formation_energy_eV_per_atom": -0.187, "structure_is_from": "the Materials Project"}, {"formula": "CoGa2", "space_group": "P4/mmm", "share_of_atoms": 0.429, "formation_energy_eV_per_atom": -0.204, "structure_is_by_analogy": true}], "energy_above_that_mixture_meV_per_atom": 65}, "notes_on_the_results": {"notes": ["Learned potentials relaxed some other structures of this formula and put them higher, and DFT didn't calculate them. The nearest is in space group P4/mbm, and is estimated to lie about 70 meV per atom higher.", "The relaxed crystal is itself among the listed phases, one built by analogy with a form of Co₂Al₅.", "No lower state came from starting with parallel or opposed spins."]}, "run_times": {"relaxation_and_ground_state": ["The learned potential PET-OMat, first guess at the structure, which DFT may not use (28 atoms): 9 s on 4 vCPUs (AMD EPYC).", "r²SCAN single point, 2 runs (28 atoms): 34 s (5×5×5 k-mesh, light settings) and 49 s (3×3×3 k-mesh, spin-polarised) on 4 vCPUs (Intel Xeon).", "r²SCAN single point, 9 runs: from 14 s (28 atoms, 180 k-points, light settings) to 2.3 min (56 atoms, 90 k-points, spin-polarised, light settings) on 16 vCPUs (Intel Xeon), summing to 8.0 min.", "r²SCAN relaxation (28 atoms, 5×5×5 k-mesh, 6 steps): 23 s on 16 vCPUs (Intel Xeon).", "r²SCAN single point with band energies (28 atoms, 150 k-points, bands at 80 k-points): 77 s on 16 vCPUs (Intel Xeon).", "Together these used 2.7 vCPU-hours."]}}